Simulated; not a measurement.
{"formula": "MgHf4Te8", "space_group": "R-3m", "property": "electric field gradients and quadrupole couplings", "method": {"name": "r²SCAN+rVV10", "program": "dft", "known_error": "In our tests on 74 crystals, 83 quadrupole couplings of various elements lay typically 10% from the measured ones, and within 25% four times in five, though small ones can be far off."}, "notes": ["The gradients are for atoms at rest. Vzz is the tensor's principal value of largest size. A coupling is the size of eQVzz/h, for the isotope's tabulated quadrupole moment Q (Stone, IAEA, INDC(NDS)-0833, 2021). A site's number counts its element's sites in the structure's order.", "Spin–orbit coupling is left out, which can move the gradients at and beside Hf and Te. In our tests it moved some heavy elements' by next to nothing, and Bi's in Bi₂Se₃ by over half."], "values": {"sites": {"Mg": {"Vzz_1e21_V_per_m2": 0.23, "asymmetry": 0.0, "Vzz_axis": "along c", "isotope": "25Mg", "quadrupole_coupling_size_MHz": 1.13, "highest_NQR_line_MHz": 0.338}, "Hf1": {"Vzz_1e21_V_per_m2": -8.94, "asymmetry": 0.0, "isotope": "177Hf", "quadrupole_coupling_size_MHz": 729, "highest_NQR_line_MHz": 156}, "Hf2": {"Vzz_1e21_V_per_m2": -10.5, "asymmetry": 0.23, "isotope": "177Hf", "quadrupole_coupling_size_MHz": 857, "highest_NQR_line_MHz": 183}, "Te1": {"Vzz_1e21_V_per_m2": -2.44, "asymmetry": 0.0}, "Te2": {"Vzz_1e21_V_per_m2": 4.85, "asymmetry": 0.42}}}, "structure": {"cell": {"a": 7.922, "c": 21.14}, "sites": [["Mg", "3a", 0, 0, 0], ["Hf", "3b", 0, 0, 0.5], ["Hf", "9d", 0.5, 0, 0.5], ["Te", "6c", 0, 0, 0.2496], ["Te", "18h", 0.1649, 0.8351, 0.5837]], "relaxed_in": "r²SCAN+rVV10", "starting_structure": "a guess, made by putting other elements into a structure that a learned potential had relaxed, and scaling its cell"}, "ground_state": {"method": "r²SCAN+rVV10", "program": "dft", "energy_above_hull_meV_per_atom": 36, "magnetic_order": "none"}, "notes_on_the_results": {"notes": ["At Hf1, Hf2, Te1 and Te2, a coarser mesh of k-points may change the gradient by up to a quarter, or by 0.04 × 10²¹ V/m² where it is small."]}, "run_times": {"this_property": ["r²SCAN+rVV10 single point with electric field gradients, 2 runs (13 atoms): 8 s (320 k-points) and 16 s (8×8×8 k-mesh) on 16 vCPUs (AMD EPYC)."]}}